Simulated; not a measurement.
{"formula": "Ta2S", "space_group": "Pbcm", "property": "lattice thermal conductivity", "of": {"temperature_K": 600}, "method": {"name": "the phonons' Boltzmann equation with three-phonon, four-phonon and isotope scattering but none by electrons, and wave-like tunnelling between branches, on forces from r²SCAN", "program": "The DFT code, phono3py 4.13 and FourPhonon 1.3, with our own scripts for the force constants", "known_error": "In our test on six metals, against the lattice's part in published calculations that have the electrons' scattering, three came within 15% and three were about 2 to 4 times too high, and four carbides and nitrides that we checked for their high values were 4 to 9 times too high."}, "notes": ["The conductivity is a mean over directions, for the perfect lattice as it is at 0 K, whether or not that survives to this temperature.", "The force constants were fitted to the forces in 40 randomly displaced supercells, without the long-range forces of Born charges, which need a gap.", "In r²SCAN the crystal has no gap, or one of under 0.1 eV. Heat that electrons carry, which is most of a good metal's, is left out, and so is their scattering of phonons. In our test, InAs, InSb and black phosphorus, whose calculated gaps are under 0.1 eV, came within 13% of their measured conductivities. Cu, TiC and θ-TaN came within 15% of the lattice's part in published calculations that have that scattering, but W was 4 times as high. Al was about 2 to 3.5 times as high as published even without it. TiN, HfN, TaC and NbC, which were checked for their high values, were 4 to 9 times as high as published lattice parts.", "The strongest bonds set the cubic forces' share, which says little of a loosely held atom.", "The carriers' medians are weighted by the heat that each mode carries, and that of the free path needn't be the product of the other two. These medians follow whichever modes still carry the heat, so more scattering can raise them.", "The carriers' speed along a direction is only its part that way, and the figures that name no direction are of the mean.", "Branches are counted from the lowest at each wavevector.", "The phonons' mesh has 105 wavevectors, and a listed mode's share of the heat is that of all its equivalent wavevectors together. The modes nearest Γ also stand for the longer waves that the mesh misses, so their shares, and those of the lowest frequencies, depend on the mesh.", "Tunnelling between branches is in the conductivity, and is left out of the shares of the heat and of the medians.", "The grains' walls are taken to scatter every phonon. The values by axis within one grain have the bulk crystal's tunnelling.", "An element's sites are numbered in the order in which the structure lists them.", "The heat capacity and the diffusivity too are the vibrations' alone.", "The supercells' electrons are smeared by 0.2 eV, which weakens any anomaly that comes from the Fermi surface.", "Wavevectors q are in the reciprocal axes of the conventional cell.", "The values leave out spin–orbit coupling."], "caution": "Some of these results are doubtful; see the notes after them.", "structure": {"cell": {"a": 7.387, "b": 5.616, "c": 15.252}, "sites": [["Ta", "4d", 0.0088, 0.1329, 0.25], ["Ta", "4d", 0.3498, 0.8718, 0.25], ["Ta", "8e", 0.0956, 0.6045, 0.5908], ["Ta", "8e", 0.2822, 0.1043, 0.6544], ["S", "4c", 0.1778, 0.25, 0], ["S", "8e", 0.4126, 0.7334, 0.5982]], "relaxed_in": "r²SCAN", "starting_structure": "a measured one from the Crystallography Open Database"}, "values": {"conductivity_W_per_m_K": 3.9, "conductivity_by_axis_W_per_m_K": {"a": 4.0, "b": 5.8, "c": 2.1}, "isotopically_pure_conductivity_W_per_m_K": 3.9, "conductivity_in_100_nm_grains_W_per_m_K": 2.9, "conductivity_by_axis_within_one_100_nm_grain_W_per_m_K": {"a": 2.9, "b": 4.3, "c": 1.6}, "frequency_below_which_heat_is_carried_in_100_nm_grains_cm-1": {"50%": 66, "90%": 175}, "percent_of_heat_by_the_lowest_three_branches_in_100_nm_grains": 36, "lattice_thermal_diffusivity_mm2_per_s": 1.7, "isochoric_heat_capacity_MJ_per_m3_K": 2.3, "heat_carriers": {"median_free_path_nm": 25, "median_speed_km_per_s": 2.1, "median_lifetime_ps": 12, "percent_of_heat_capacity_that_carries_half_the_heat": 1.5}, "heat_carriers_along_the_best_direction": {"median_speed_km_per_s": 1.6, "median_lifetime_ps": 12, "percent_of_heat_capacity_that_carries_half_the_heat": 1.5}, "heat_carriers_along_the_worst_direction": {"median_speed_km_per_s": 1.3, "median_lifetime_ps": 13, "percent_of_heat_capacity_that_carries_half_the_heat": 0.61}, "frequency_below_which_heat_is_carried_cm-1": {"50%": 56, "90%": 161}, "percent_of_heat_by_frequency_cm-1": {"0 to 25": 8, "25 to 50": 32, "50 to 75": 26, "75 to 100": 14, "100 to 125": 6, "125 to 150": 3, "150 to 175": 4, "175 to 200": 2, "200 to 225": 3, "over 225": 3}, "percent_of_heat_by_branch": {"1": 15, "2": 19, "3": 10, "4": 6, "5": 14, "6": 5, "7 to 108": 30}, "modes_that_carry_the_most_heat": [{"branch": 3, "at": "q = (0, 1/7, 0)", "equivalent_wavevectors": 2, "frequency_cm-1": 37, "speed_km_per_s": 4.2, "lifetime_ps": 34, "percent_of_heat": 3.8}, {"branch": 5, "at": "q = (1/5, 1/7, 1/3)", "equivalent_wavevectors": 8, "frequency_cm-1": 61, "speed_km_per_s": 3.5, "lifetime_ps": 12, "percent_of_heat": 2.8}, {"branch": 5, "at": "q = (1/5, 1/7, 0)", "equivalent_wavevectors": 4, "frequency_cm-1": 56, "speed_km_per_s": 3.9, "lifetime_ps": 17, "percent_of_heat": 2.7}, {"branch": 2, "at": "q = (0, 1/7, 0)", "equivalent_wavevectors": 2, "frequency_cm-1": 21, "speed_km_per_s": 2.4, "lifetime_ps": 72, "percent_of_heat": 2.6}, {"branch": 5, "at": "q = (0, 1/7, 1/3)", "equivalent_wavevectors": 4, "frequency_cm-1": 47, "speed_km_per_s": 3.5, "lifetime_ps": 19, "percent_of_heat": 2.5}, {"branch": 2, "at": "q = (1/5, 0, 0)", "equivalent_wavevectors": 2, "frequency_cm-1": 22, "speed_km_per_s": 2.4, "lifetime_ps": 60, "percent_of_heat": 2.5}, {"branch": 5, "at": "q = (1/5, 0, 1/3)", "equivalent_wavevectors": 4, "frequency_cm-1": 51, "speed_km_per_s": 4.0, "lifetime_ps": 14, "percent_of_heat": 2.3}, {"branch": 2, "at": "q = (1/5, 1/7, 0)", "equivalent_wavevectors": 4, "frequency_cm-1": 34, "speed_km_per_s": 2.6, "lifetime_ps": 29, "percent_of_heat": 2.2}], "heat_capacity_weighted_anharmonic_linewidth_percent_of_frequency": 1.2, "cubic_forces_at_classical_thermal_displacements_percent_of_harmonic": 19, "four_phonon_percent_of_heat_carrying_phonons_scattering": 6, "tunnelling_percent_of_conductivity": 4}, "ground_state": {"method": "r²SCAN", "program": "dft", "energy_above_hull_meV_per_atom": 27, "magnetic_order": "none"}, "notes_on_the_results": {"notes": ["Its phonons live so long that scattering by electrons, which is left out, may well dominate. So the conductivity may be several times too high, and fall too fast with temperature.", "The conductivity would be 7% higher without four-phonon scattering, and unchanged in the relaxation-time approximation.", "Our own correction for the longest sound waves, which phono3py's mesh samples poorly, gives 13% of the conductivity.", "Tunnelling isn't calculated again for the mean values without four-phonon scattering, with one isotope of each element and in grains, but is held at 0.17 W/(m K).", "By the fitted force constants, the lowest optical mode at Γ is 40 cm⁻¹, moving the atoms mostly along b, with 94% of its kinetic energy on Ta (40% on Ta4 and 23% on Ta2); and the lowest mode of the waves that double the cell, at q = (0, 0, 1/2), is 24 cm⁻¹, moving the atoms mostly along b, with 92% of its kinetic energy on Ta (33% on Ta4 and 28% on Ta3). Under 40 cm⁻¹ the fit can be off by tens of cm⁻¹, and can hide a weak instability.", "A separate calculation of its harmonic spectrum, by frozen waves, found no imaginary mode at its own wavevectors.", "The remaining notes are on the crystal's structure and ground state.", "An estimate puts this formula's other structure higher. It rests on a stored DFT result in the DFT code's r²SCAN+rVV10, shifted by a fit to the scale of the DFT code's r²SCAN. Only the shift depends on a structure that a learned potential relaxed."]}, "run_times": {"this_property": ["Drawing of randomly displaced supercells: 2 s on 4 vCPUs (AMD EPYC).", "r²SCAN single point, 44 runs: from 81 s (108 atoms, 12 k-points) to 9.2 min (180 atoms, 18 k-points) on 16 vCPUs (AMD EPYC), summing to 2.5 h.", "phono3py and FourPhonon, phonon Boltzmann transport with three-phonon scattering and randomly sampled four-phonon processes, after a fit of force constants to given forces (36 atoms, 105 three-phonon q-points): 5.5 min on 16 vCPUs (Intel Xeon).", "Together these used 41 vCPU-hours."]}}